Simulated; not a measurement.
{"formula": "TaRhAu", "space_group": "Imm2", "property": "orbital make-up of the electronic states", "method": {"name": "r²SCAN, with Löwdin's projections of the states", "program": "our DFT code", "known_error": "In our tests on 61 crystals, our DFT code and VASP agreed within 0.05 eV on a centre and 1 point on a share nine times in ten, but another choice of orbitals often changes a share by 10 to 60% of itself, and typically moves a centre by 0.1 eV, or by 0.3 for an early metal's d and 0.7 for a metal's p."}, "notes": ["Our DFT code projects the states on free atoms' orbitals, made orthogonal by Löwdin's method, and our own script averages over energy, so counts and shares are approximate.", "A shell's centre is the mean energy of the middle 80% of its filled states, over all its element's atoms, and its marks are the means around their 10% and 90% points. Its count includes its share of the bonds, so a formally empty shell has one too.", "Energies are from the Fermi level, and states are counted down to −12 eV, or −17 for Ta 5d. A shell may have gaps between its marks, so its centre is a mean and needn't be a level. Weight in a distant band can pull a mark far out, and the centre too.", "Densities of states are of both spins, and are converged to about 5%, except beside narrow peaks and in dips. Those at the Fermi level are averaged over about 0.1 eV, so beside a steep edge they take in its tail.", "The rest of the states lies in shells that aren't named, such as most elements' outer s, or in no orbital, as between the atoms. Most metals' empty p shells aren't projected on, so their neighbours' counts and shares take in part of that weight.", "These states are calculated without spin–orbit coupling, which would split Au 5d and Ta 5d."], "structure": {"cell": {"a": 3.147, "b": 3.586, "c": 8.61}, "sites": [["Ta", "2a", 0, 0, 0], ["Rh", "2a", 0, 0, 0.354], ["Au", "2a", 0, 0, 0.676]], "relaxed_in": "r²SCAN", "starting_structure": "a calculated one from the Alexandria database"}, "values": {"filled_shells": {"Ta 5d": {"electrons_per_atom": 3.9, "centre_eV": -3.27, "lower_mark_eV": -6.5, "upper_mark_eV": -0.7}, "Rh 4d": {"electrons_per_atom": 8.3, "centre_eV": -2.92, "lower_mark_eV": -5.6, "upper_mark_eV": -1.3}, "Au 5d": {"electrons_per_atom": 9.5, "centre_eV": -5.59, "lower_mark_eV": -6.7, "upper_mark_eV": -2.9}}, "states_at_the_fermi_level_per_eV_per_atom": 0.41, "mean_states_per_eV_per_atom_in_ranges_from_the_fermi_level": {"−1.5 to 0 eV": 0.56, "−0.3 to 0 eV": 0.38, "0 to 0.3 eV": 0.58, "0 to 1.5 eV": 0.62}, "shares_at_the_fermi_level_percent": {"Ta 5d": 51, "Rh 4d": 31, "Au 5d": 5, "the rest": 14}, "states_at_the_fermi_level_per_eV_per_atom_of_its_element": {"Ta 5d": 0.62, "Rh 4d": 0.38, "Au 5d": 0.056}}, "ground_state": {"method": "r²SCAN", "program": "our DFT code", "energy_above_hull_meV_per_atom": 0, "magnetic_order": "none"}, "notes_on_the_results": {"notes": ["Within 1.5 eV of the Fermi level the density of states, per eV and atom and averaged over about 0.1 eV, is highest (1.54) at −1.45 eV. Within 1.5 eV of the Fermi level it is lowest (0.30) at −0.95 eV."]}, "run_times": {"this_property": ["Our DFT code, r²SCAN single point with density of states (3 atoms, 12×12×12 k-mesh, 22×22×22 k-mesh for the density of states): 17 s on 16 vCPUs (AMD EPYC)."]}}